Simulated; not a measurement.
{"formula": "Ag4HgGe2S7", "space_group": "Cc", "property": "point defect", "of": {"defect": "N on S's site", "site": ["S", "4a", 0.2439, 0.1703, 0.8556]}, "method": {"name": "HSE06 supercell at one k-point, with the atoms held where r²SCAN left them after a search in PBEsol, and corrected for its size", "program": "VASP 6.6.1, with our DFT code for the band gap and the permittivities, and pydefect 0.10.1 for the correction", "known_error": "Only two deep acceptors' levels were checked, which were 0.06 and 0.13 eV deeper than measured."}, "notes": ["Only the nearest neighbours are listed, so longer bonds may be left out.", "The remaining notes are on the crystal's structure and ground state.", "r²SCAN puts Cu's and Ag's filled d levels too high, so such a compound's gap is typically 0.6 to 1.1 eV too narrow, and can close."], "caution": "Some of these results are doubtful; see the notes after them.", "values": {"host_band_gap_eV": 1.62, "stable_charges": [0, -1], "transition_levels": [{"charges": "0/-1", "above_valence_band_eV": null, "below_conduction_band_eV": null}]}, "structure": {"cell": {"a": 17.621, "b": 6.818, "c": 10.585, "beta": 92.79}, "sites": [["Ag", "4a", 0, 0.1067, 0], ["Ag", "4a", 0.0644, 0.2815, 0.3645], ["Ag", "4a", 0.2144, 0.3136, 0.0716], ["Ag", "4a", 0.2775, 0.1711, 0.4555], ["Hg", "4a", 0.4293, 0.1648, 0.186], ["Ge", "4a", 0.1385, 0.179, 0.7119], ["Ge", "4a", 0.3487, 0.3291, 0.7844], ["S", "4a", 0.0495, 0.3299, 0.8215], ["S", "4a", 0.1074, 0.1254, 0.1683], ["S", "4a", 0.1638, 0.3384, 0.5404], ["S", "4a", 0.2439, 0.1703, 0.8556], ["S", "4a", 0.3147, 0.3594, 0.2522], ["S", "4a", 0.3902, 0.1855, 0.6122], ["S", "4a", 0.4342, 0.2882, 0.9418]], "relaxed_in": "r²SCAN", "starting_structure": "a calculated one from the Materials Project"}, "ground_state": {"method": "r²SCAN", "program": "our DFT code", "energy_above_hull_meV_per_atom": 3, "magnetic_order": "none"}, "notes_on_the_results": {"notes": ["Charges from +1 to −1 were calculated, in a supercell of 84 atoms whose images lie 10.6 Å apart. There, at one mean-value k-point, away from Γ, VASP relaxed ten defect structures with PBEsol, and then, with r²SCAN, the best at each charge that the defect held. A relaxation stops, often at its first step in the second functional, once it is predicted to gain under 4 meV more in the first or 8 meV in the second, and that gain is counted. One that runs out of steps may have up to 50 meV left. The size correction (after Kumagai and Oba) uses a static permittivity of 11.6 to 14.5 by axis. Of three sites it is on the one that is lowest at a charge of −1, by 0.62 and 0.66 eV in PBEsol. Its other charges were started only there, and on another site its levels may differ. Of the seven sites that S has, only three were calculated.", "VASP then ran HSE06 on two of the defect's structures and on the perfect cell, with the atoms held. Those are the states that were stable in r²SCAN or might become so, and the hybrid hasn't tested any other charge. The valence-band top is the perfect cell's highest level, moved by r²SCAN's step from its k-point to the true top, and the gap of 1.6 eV is HSE06's by our DFT code. These values leave out spin–orbit coupling, which hardly changes the ground state's gap.", "A carrier is widely spread in the hybrid. In so small a cell its exchange with itself and the size correction then make its level too deep, so that isn't settled. In our tests such acceptors came out 0.15 to 0.35 eV deeper than measured.", "As the Fermi level rises through the gap, the defect's charge goes from 0 to −1. (0/−1) isn't settled, and came out 0.11 eV above the valence-band top and 1.52 eV below the conduction-band bottom. No positive state was found to be stable in the gap.", "Counting from the valence-band top, the study from r²SCAN's energies, in the same gap, has (0/−1) shallow, about 0.091 eV from the valence-band top by a hydrogen-like model.", "At a charge of −1, it has 2 Ge at 1.86 Å and 2 Ag at 2.31 Å, where S had 2 Ge at 2.30 to 2.34 Å and 2 Ag at 2.56 to 2.61 Å, and lies 0.3 Å off the site. At a charge of 0, with one unpaired electron, it has 2 Ge at 1.86 Å and 2 Ag at 2.30 Å, where S had 2 Ge at 2.30 to 2.34 Å and 2 Ag at 2.56 to 2.61 Å, and lies 0.3 Å off the site.", "At a charge of 0 a carrier has a wide orbital, which in so small a cell gains up to 0.07 eV too much by exchange with itself, so it may be bound that much less."]}, "run_times": {"this_property": ["Our DFT code, HSE06 single point with band energies (28 atoms, 30 k-points, bands at 3 k-points): 9.1 min on 32 vCPUs (AMD EPYC).", "Our DFT code, r²SCAN single point with band energies (28 atoms, 30 k-points, bands at 4 k-points): 18 s on 16 vCPUs (AMD EPYC).", "Our DFT code, r²SCAN DFPT Γ-point phonons, permittivity and Born charges with their ground state (28 atoms, 45 k-points, 144-point k-mesh for the density and further k-points of its own for the field's response): 14 min on 16 vCPUs (AMD EPYC).", "Our DFT code, r²SCAN DFPT Γ-point phonons with their ground state (28 atoms, 162 k-points): 23 min on 16 vCPUs (AMD EPYC).", "pydefect, finite-size charge corrections, 10 runs: 2 to 3 s each on 4 vCPUs (AMD EPYC), summing to 27 s.", "Its runs, timed or not, include those on the perfect crystal, and the semilocal search for the defect's structures."]}}